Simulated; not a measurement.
{"property": "core-level binding energies and their shifts (XPS)", "surface": "amorphous HfO₂ with 6.7 OH per nm²", "species": "SiMe2Cl2 (dichlorodimethylsilane), adsorbed whole. Its Si is bonded to 1 O of the surface; 2 of its Cl are each bonded to 1 Hf of the surface. Within the slab 1 Hf–O and 1 O–H bonds opened and 1 O–H bond formed.", "structure_from": "r²SCAN+rVV10 in our DFT code relaxed it, after a search with a learned potential. It's the lowest structure found in which the adsorbate stays whole, but the search also met a lower product of a reaction. In that functional it lies at -0.99 eV from the clean slab and the free adsorbate.", "series": ["Core levels after adsorption of the methylchlorosilanes on amorphous HfO₂ with 6.7 OH per nm², changing the number of Cl", "Core levels after adsorption of SiMe2Cl2 on hydroxylated amorphous oxides, changing the oxide"], "slab": "The slab was cut from a glass that the learned potential PET-MAD-S 1.6 quenched from the melt, and that r²SCAN+rVV10 relaxed to zero stress. Its lower part is held, and carries three split water molecules. That potential placed the water, and annealed the slab, and r²SCAN+rVV10 then chose among several forms. Here its cell has 63 O, 28 Hf, 20 H, Si, 2 C and 2 Cl in all, on 1.19 nm², which makes 0.84 of the added species per nm². This is one patch of 1.2 nm² of one glass, whose sites differ from each other and from other patches'.", "definition": "A binding energy is the energy that takes one electron out of that atom's core shell, with the other electrons relaxed and the nuclei held, as in the main line of an X-ray photoelectron spectrum (XPS). It counts from the clean face's vacuum level, with the substrate's own lines held where they are on the clean face, as spectra are aligned in practice. A measured spectrum counts from the sample's Fermi level, and so lies several eV lower, so it's the distances between the lines here, the substrate's included, that compare with one. A shift is this line less the other, so that a positive one is a higher binding energy. Its initial-state part is the change in the depth of the shell's Kohn–Sham level without a hole, and its final-state part is the rest, which is negative where the hole is better screened. Satellites, multiplets and vibrations are left out.", "method": "Plane-wave PAW DFT in VASP 6.6.1, in r²SCAN, HSE06 and PBEsol, all on that one structure, with a cutoff of 450 eV, real-space projectors, Gaussian smearing of 0.05 eV, the Γ point, and the Coulomb kernel cut off across the vacuum. The PAW files are O, Hf_sv_GW, H, Si_GW, C and Cl_GW. Each energy is the difference of two self-consistent total energies, with and without the hole (ΔSCF). The hole is spherical and has no spin, and the rest of the core is frozen. The runs have no spin. The electron leaves the slab. Our own classical correction turns the thin slab, with a hole in every cell, into a thick solid with one hole. It treats the hole as a charge in a layered dielectric (after Komsa and Pasquarello, Phys. Rev. Lett. 110, 095505, 2013), whose permittivity is the slab's own answer to a field in r²SCAN. With a hole the bands' fillings are held, with few or no empty bands, so VASP's warnings of too few bands and of their order are expected. The energy is minimised until a step gains under 3 meV, or for at most 16 steps (twice, if those still gain over 30), in PBEsol from the ground state's orbitals, and then in each other functional from the last one's. That aims at the state which grows out of the ground state, though where the hole pulls an empty level down, electrons can drift into it. Charges are Bader's, from critic2, and count the hole's own. They're only a rough guide to a shift, since a hole makes its atom's basin swell, and the border between two atoms of one element moves easily. So a species' gain of Bader electrons overstates what the hole draws from the slab, most of all where its atom is bonded to the surface. A bond here is a distance within about 0.4 Å of the sum of two covalent radii.", "scale": "The calculation gives only differences, so each functional is made to match one measured line of each element, which no shift depends on: Si 2p3/2 at 107.1 eV in SiH4 gas (our estimate from the 107.3 eV that Ozaki et al., 2016 give for Si 2p, which we take for the doublet's centre); Cl 2p3/2 at 207.39 eV in HCl gas (as given by Beach, 1985); C 1s at 290.84 eV in CH4 gas (as given by Wang and Chong, 2025); Hf 4f7/2 at 14.2 eV from the Fermi level in hafnium (as given by the X-Ray Data Booklet), with HSE06 made to match r²SCAN on HfCl4 gas instead; O 1s at 539.9 eV in H2O gas (as given by Ozaki et al., 2016). ", "known_errors": "Our lab check was on OH, water and small molecules on oxides, half of them on TiO₂. r²SCAN missed 14 measured shifts between two lines of one element in one sample by 0.30 eV on average, or 11% of their mean size (HSE06 by 0.31 eV and PBEsol by 0.29 eV), and by 1.1 at most, and had the right sign in 14 of the 14 of 0.2 eV or more. It missed 4 distances between lines of unlike elements by 0.34 eV on average, or 0.16% (HSE06 by 0.26 eV and PBEsol by 0.53 eV), and by 0.5 at most. That met our own marks. It had no case like this one, with such a species on this sort of substrate, so these values' errors may be larger. A transition metal's own line in a compound is less sure: r²SCAN missed 6 measured shifts of Ti, Cr, Fe and Co between gases by 0.45 eV on average, or 18% (HSE06 by 0.30 eV). The scale of Hf is set in a metallic crystal, and carries over to other materials less well. On such scales r²SCAN's binding energies of gases were off from measurements by -0.1 to +0.1 eV for Sn, -1.2 to -0.3 eV for Ti, -1.1 to -0.3 eV for Cr, +0.3 to +0.4 eV for Fe and +0.2 to +0.9 eV for Co (at most 0.3%), and no other element was tested. A distance between such a line and another element's has that error too, and shifts between like compounds should be surer. On the molecules by which we chose the PAW files, r²SCAN's shifts differed on average from those of all-electron PySCF, whose whole core relaxes, by 0.18 eV for Si (7%; 6 molecules; 0.11 eV in the final-state part alone), 0.09 eV for Cl (3%; 7 molecules; 0.03 eV in the final-state part alone), 0.05 eV for C (1%; 10 molecules; 0.03 eV in the final-state part alone), 0.04 eV for Hf (2%; 3 molecules; 0.25 eV in the final-state part alone) and 0.03 eV for O (2%; 8 molecules; 0.05 eV in the final-state part alone). In tests on a few insulators and semiconductors, a line moved by 0.03 eV on average and 0.16 at most with the holes twice as far apart, at the same coverage (21 holes, in PBEsol); by 0.03 eV on average and 0.10 at most with a thicker slab (9 holes, in PBEsol); by 0.01 eV on average and 0.08 at most with a finer k-mesh (15 holes, in PBEsol); by 0.03 eV on average and 0.13 at most with a cutoff of 600 eV and exact projectors (9 holes, in r²SCAN). Between our thin slabs of one compound, the distance of the substrate's own lines from each other varies by up to about 0.4 eV (0.7 in SrTiO₃). No shift of a surface species from a free molecule was checked against measurements, and such a one also has the error of the face's vacuum level. The lines are for this coverage, and include the field of the species in the other cells. In three PBEsol tests outside metals, a quarter of the coverage moved a line by 0.14 to 0.37 eV, or 14 to 27% of the species' change to the vacuum level. A line also depends on its structure: bonds 0.02 Å shorter moved one molecule's Hf 4f by 0.22 eV.", "not_calculated": "The lines of 1 further sort of atom in or beside the species.", "substrate": {"about": "Its own lines are of a hole on one atom near the clean slab's middle, which is only 6 Å under its outermost atoms, moved by their initial-state shifts to the mean of that element's atoms there.", "binding_energy_eV": {"Hf 4f7/2": {"r²SCAN": 20.53, "HSE06": 20.5, "PBEsol": 20.19}, "O 1s": {"r²SCAN": 534.35, "HSE06": 534.35, "PBEsol": 534.51}}, "standard_deviation_of_those_atoms'_levels_in_r²SCAN_eV": {"Hf": 0.2, "O": 0.3}, "electronic_permittivity_in_the_slab's_middle_in_r²SCAN": 4.4, "change_of_the_vacuum_level_from_the_clean_face's_in_r²SCAN_eV": 0.3}, "lines": [{"line": "Si 2p3/2", "atom": "Si1", "which_is": "Si in SiMe2Cl2, bonded to 2 C and 2 Cl, and to O of the surface", "atoms_like_it_with_itself": 1, "bond_lengths_ang": {"C": [1.86, 1.88], "Cl": [2.35, 2.39], "surface O": [1.66]}, "height_over_the_clean_face's_outermost_heavy_atom_ang": 0.1, "binding_energy_eV": {"r²SCAN": 106.37, "HSE06": 106.48, "PBEsol": 106.23}, "shifts": [{"from": "free SiMe2Cl2's Si bonded to 2 C and 2 Cl", "eV": {"r²SCAN": -1.69, "HSE06": -1.64, "PBEsol": -1.75}, "initial-state_part_in_r²SCAN_eV": -0.52, "final-state_part_in_r²SCAN_eV": -1.17}], "in_r²SCAN": {"bader_charge_without_and_with_the_hole_e": [2.85, 2.1], "species'_gain_of_bader_electrons_with_the_hole": 0.28, "correction_for_the_hole's_images_already_included_eV": 2.9}}, {"line": "Cl 2p3/2", "atom": "Cl2", "which_is": "Cl in SiMe2Cl2, bonded to Si, and to Hf of the surface", "atoms_like_it_with_itself": 2, "bond_lengths_ang": {"Si": [2.39], "surface Hf": [2.97]}, "height_over_the_clean_face's_outermost_heavy_atom_ang": -1.3, "binding_energy_eV": {"r²SCAN": 202.93, "HSE06": 202.91, "PBEsol": 202.93}, "shifts": [{"from": "free SiMe2Cl2's Cl bonded to Si", "eV": {"r²SCAN": -2.89, "HSE06": -2.89, "PBEsol": -2.88}, "initial-state_part_in_r²SCAN_eV": -1.27, "final-state_part_in_r²SCAN_eV": -1.62}], "in_r²SCAN": {"bader_charge_without_and_with_the_hole_e": [-0.77, -0.02], "species'_gain_of_bader_electrons_with_the_hole": 0.14, "range_of_the_like_atoms'_initial-state_shifts_from_this_one_eV": [0.0, 0.16], "correction_for_the_hole's_images_already_included_eV": 2.73}}, {"line": "C 1s", "atom": "C3", "which_is": "C in SiMe2Cl2, bonded to 3 H and Si", "atoms_like_it_with_itself": 2, "bond_lengths_ang": {"H": [1.09, 1.09, 1.09], "Si": [1.86]}, "height_over_the_clean_face's_outermost_heavy_atom_ang": 1.0, "binding_energy_eV": {"r²SCAN": 288.95, "HSE06": 289.01, "PBEsol": 288.96}, "shifts": [{"from": "free SiMe2Cl2's C bonded to 3 H and Si", "eV": {"r²SCAN": -1.58, "HSE06": -1.55, "PBEsol": -1.61}, "initial-state_part_in_r²SCAN_eV": -0.5, "final-state_part_in_r²SCAN_eV": -1.08}], "in_r²SCAN": {"bader_charge_without_and_with_the_hole_e": [-0.76, -1.42], "species'_gain_of_bader_electrons_with_the_hole": 0.12, "correction_for_the_hole's_images_already_included_eV": 3.03}}, {"line": "Hf 4f7/2", "atom": "Hf4", "which_is": "surface Hf bonded to 6 O, and to Cl of the species", "atoms_like_it_with_itself": 1, "bond_lengths_ang": {"O": [2.02, 2.08, 2.09, 2.18, 2.19, 2.22], "species Cl": [2.79]}, "height_over_the_clean_face's_outermost_heavy_atom_ang": -1.4, "binding_energy_eV": {"r²SCAN": 21.24, "HSE06": 21.25, "PBEsol": 20.83}, "shifts": [{"from": "the substrate's own line", "eV": {"r²SCAN": 0.71, "HSE06": 0.76, "PBEsol": 0.64}, "initial-state_part_in_r²SCAN_eV": 0.47, "final-state_part_in_r²SCAN_eV": 0.24}], "in_r²SCAN": {"bader_charge_without_and_with_the_hole_e": [2.66, 2.8], "correction_for_the_hole's_images_already_included_eV": 2.68}}, {"line": "O 1s", "atom": "O5", "which_is": "surface O bonded to 2 Hf, and to Si of the species", "atoms_like_it_with_itself": 1, "bond_lengths_ang": {"Hf": [2.13, 2.22], "species Si": [1.66]}, "height_over_the_clean_face's_outermost_heavy_atom_ang": -1.3, "binding_energy_eV": {"r²SCAN": 535.74, "HSE06": 535.75, "PBEsol": 535.79}, "shifts": [{"from": "the substrate's own line", "eV": {"r²SCAN": 1.39, "HSE06": 1.4, "PBEsol": 1.27}, "initial-state_part_in_r²SCAN_eV": 0.84, "final-state_part_in_r²SCAN_eV": 0.55}], "in_r²SCAN": {"bader_charge_without_and_with_the_hole_e": [-1.5, -0.89], "correction_for_the_hole's_images_already_included_eV": 2.73}}, {"line": "O 1s", "atom": "O6", "which_is": "surface O bonded to H and 3 Hf", "atoms_like_it_with_itself": 1, "bond_lengths_ang": {"H": [0.96], "Hf": [2.1, 2.31, 2.37]}, "height_over_the_clean_face's_outermost_heavy_atom_ang": -2.5, "binding_energy_eV": {"r²SCAN": 536.99, "HSE06": 537.0, "PBEsol": 536.92}, "shifts": [{"from": "the substrate's own line", "eV": {"r²SCAN": 2.64, "HSE06": 2.65, "PBEsol": 2.41}, "initial-state_part_in_r²SCAN_eV": 1.72, "final-state_part_in_r²SCAN_eV": 0.92}], "in_r²SCAN": {"bader_charge_without_and_with_the_hole_e": [-1.37, -0.88], "correction_for_the_hole's_images_already_included_eV": 2.56}}, {"line": "Hf 4f7/2", "atom": "Hf7", "which_is": "surface Hf bonded to 7 O, and to Cl of the species", "atoms_like_it_with_itself": 1, "bond_lengths_ang": {"O": "2.05 to 2.37", "species Cl": [2.97]}, "height_over_the_clean_face's_outermost_heavy_atom_ang": -3.3, "binding_energy_eV": {"r²SCAN": 20.95, "HSE06": 20.94, "PBEsol": 20.56}, "shifts": [{"from": "the substrate's own line", "eV": {"r²SCAN": 0.43, "HSE06": 0.45, "PBEsol": 0.37}, "initial-state_part_in_r²SCAN_eV": 0.44, "final-state_part_in_r²SCAN_eV": -0.01}], "in_r²SCAN": {"bader_charge_without_and_with_the_hole_e": [2.64, 2.77], "correction_for_the_hole's_images_already_included_eV": 2.51}}], "agreement_of_the_functionals": {"shifts_whose_sign_they_agree_on": 7, "shifts_whose_sign_they_disagree_on": 0, "their_mean_span": "0.11 eV, or 7% of the shifts' mean size"}, "clean_face's_top_atoms'_binding_energies_in_r²SCAN_eV": ["O bonded to H and 2 Hf, 2.6 Å deep: 535.39", "O bonded to H and 2 Hf, 1.3 Å deep: 536.52", "Hf bonded to 6 O, 3.3 Å deep: 20.79", "O bonded to H and Hf, 1.5 Å deep: 535.20", "Hf bonded to 7 O, 3.3 Å deep: 20.74", "O bonded to 3 Hf, 3.4 Å deep: 534.43", "O bonded to 4 Hf, 3.5 Å deep: 533.94", "O bonded to 4 Hf, 3.2 Å deep: 534.44"], "structure": {"about": "In Å, with z along the outward normal. The atoms with lines are numbered, and the rest of the species and the slab's nearest atoms follow.", "cell_ang": [[11.045, 0.0, 0.0], [-0.301, 10.819, 0.0], [0.0, 0.0, 25.0]], "atoms": ["Si1 0.00 0.00 0.00", "Cl2 -1.74 -0.87 -1.38", "C3 0.27 -1.59 0.93", "Hf4 2.53 1.72 -1.47", "O5 0.88 0.24 -1.38", "O6 -0.98 1.85 -2.60", "Hf7 0.25 -0.01 -3.41", "C -1.16 1.33 0.64", "H -2.20 1.18 0.37", "H -1.08 1.35 1.73", "H -0.82 2.32 0.31", "H 0.09 -1.42 1.99", "H 1.32 -1.88 0.84", "H -0.38 -2.40 0.58", "Cl 1.76 1.08 1.13", "H -1.20 1.76 -1.67", "O 3.67 2.84 -0.24", "O 2.20 -0.51 -3.75", "O 4.17 2.18 -2.68", "O -0.02 -2.05 -3.62", "O 1.52 1.96 -3.28", "Hf -2.52 1.87 -4.03", "O 0.42 0.77 -5.37", "O -1.68 -0.06 -4.38", "O 3.51 -0.22 -1.19", "O 1.12 3.39 -1.28", "Hf 0.33 3.64 -3.23", "H 1.09 -3.09 -1.18", "H 3.47 2.88 0.69", "H 4.05 1.70 -3.56", "O -1.20 3.55 -4.64", "H 4.40 -0.11 -0.84", "H 1.19 4.03 -0.57", "O -3.23 3.58 -2.99", "O 1.73 -3.23 -1.89", "H 4.55 4.06 -1.02", "Hf 2.39 0.68 -5.76", "Hf -1.91 -2.18 -4.59", "Hf 3.23 -1.81 -2.62"]}, "run_times": ["the ground state of a slab in VASP, in PBEsol and then r²SCAN and then HSE06, with its answer to a field (116 atoms): 2,357 s on 16 vCPUs (AMD EPYC).", "a core hole of a slab in VASP, in PBEsol and then r²SCAN and then HSE06, 7 runs (116 atoms): 1,257 to 2,012 s each on 16 vCPUs (AMD EPYC, Intel Xeon)."]}